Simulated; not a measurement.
{"formula": "Ca2Ni3P4", "space_group": "P-4m2", "property": "Bader charges", "method": {"name": "r²SCAN, with Bader's analysis of the density", "program": "our DFT code", "known_error": "In our tests on over 100 crystals, our DFT code's and VASP's mean charges of an element differed by 0.01 e in the median, and by about 0.3 e at most, in perchlorates, where our DFT code's match a calculation with all the electrons."}, "notes": ["Sites are numbered by element in the order of the structure's list, and are given only where an element's atoms differ by 0.05 e or more.", "A Bader charge is not an oxidation state: in a salt it's usually smaller, and in an alloy it also counts how the atoms share the space.", "Our own script averages the atoms' charges, and gives any maximum of the density on a bond between two like atoms of a non-metal or metalloid to those atoms.", "Electrons between the atoms, as in an electride, count as an atom's unless the density has a maximum there."], "structure": {"cell": {"a": 3.88, "c": 9.15}, "sites": [["Ca", "2g", 0, 0.5, 0.2634], ["Ni", "1a", 0, 0, 0], ["Ni", "1b", 0.5, 0.5, 0], ["Ni", "1c", 0.5, 0.5, 0.5], ["P", "2g", 0, 0.5, 0.623], ["P", "2g", 0, 0.5, 0.8706]], "relaxed_in": "r²SCAN", "starting_structure": "a calculated one, made by putting other elements into a structure from the Materials Project or the Crystallography Open Database and relaxing it with the learned potential PET-OMat"}, "values": {"mean_charges_e": {"Ca": 1.38, "Ni": 0.0, "P": -0.69}, "charges_of_unlike_sites_e": {"Ni1": 0.04, "Ni2": 0.04, "Ni3": -0.07, "P1": -0.72, "P2": -0.66}, "mean_basin_volumes_Å3": {"Ca": 12.0, "Ni": 12.4, "P": 19.1}}, "ground_state": {"method": "r²SCAN", "program": "our DFT code", "energy_above_hull_meV_per_atom": 22, "magnetic_order": "none"}, "run_times": {"this_property": ["Our DFT code, r²SCAN single point with Bader charges (9 atoms, 648 k-points): 42 s on 4 vCPUs (AMD EPYC)."]}}